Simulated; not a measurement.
{"material": "amorphous SiO₂/largely crystalline HfO₂ with an oxide layer of 75% Li and 25% Ca", "family": "dipole layers between amorphous silica and largely crystalline hafnia", "design": {"dopant": "Li", "codopant": "Ca", "share": 25}, "added_cations_1e14_per_cm2": {"Ca": 1.81, "Li": 5.44}, "method": "Learned potentials made this structure. NEP89 quenched the two films, and PET-MAD relaxed them, and then, with every mass set to 25 u, melted the middle of the stack at 5000 K, held it at 3200 K for 4.5 ps, cooled it to 1400 K in 9 ps and then to 100 K, and relaxed it. r²SCAN at 500 eV (PAW, Γ point, dipole correction) then relaxed it for up to 12 steps, towards 0.12 eV/Å. Atoms tagged 0 stayed where the potentials put them, and those tagged 2 moved as one body. The undoped stacks' and crystalline oxides' values were calculated beforehand in the DFT code, with the same PAW files. A threshold shift is the vacuum step of a blank, which is the same stack with a layer of HfO₂, less this stack's.", "check_against_measurements": "This method missed its check: for six elements, differences between mean shifts were 0.32 V off, where 0.25 was allowed and predicting no change gives 0.44. That supports a large change's direction, and not its size. The other quantities are unchecked. No measured shift was compared for Ca. No measured shift was compared for Li.", "limits": "There is no silicon channel, gate metal or fixed charge, and the layer was put at the interface by hand. The potentials have no explicit long-range electrostatics. PET-MAD's energies favour large dipoles more than r²SCAN's do, so it probably exaggerates differences between layers. The slab's free faces can set its gap. The melt's height is fixed by an assumed volume for each oxide, which the added thickness mostly repeats.", "note": "This is one small glass. Its step scatters from glass to glass by 0.6 to 1.2 V, depending on the layer, so only the mean of many is a prediction. A state's shares are as the DFT code divides it among the atoms, and another division would give other shares.", "zero_of_the_shifts": "The blank only adds HfO₂ to HfO₂, which should shift nothing, yet its vacuum step lies 0.26 ± 0.05 V from that of the stack with no layer, for an unknown cause. So the zero of these shifts is unsure by about that much, and those from the blank were mostly more negative than the measured ones.", "threshold_shift_of_all_cells_V": {"mean": -0.872, "standard_error": 0.086, "cells": 127, "mean_from_the_stack_with_no_layer": -0.613}, "r2SCAN": {"vacuum_step_hafnia_less_silica_eV": 0.626, "slab_gap_eV": 3.689, "highest_filled_state_shares": {"Si": 0.0, "O": 0.94, "Hf": 0.06, "Li": 0.0, "Ca": 0.0}, "lowest_empty_state_shares": {"Si": 0.21, "O": 0.72, "Hf": 0.0, "Li": 0.06, "Ca": 0.0}, "threshold_shift_V": -2.93, "largest_force_left_eV_per_angstrom": 0.075, "dopants": {"Ca": {"effective_coordination_number": 4.43, "oxygen_bond_angstrom": 2.312, "share_of_its_oxygens_on_Si": 0.67, "share_of_its_oxygens_on_Hf": 0.44}, "Li": {"effective_coordination_number": 3.05, "oxygen_bond_angstrom": 1.961, "share_of_its_oxygens_on_Si": 0.74, "share_of_its_oxygens_on_Hf": 0.37}}, "Si_O_Si_bridges": 42, "oxygens_on_one_Si": 12, "O_O_bonds": 0}, "structure_from_the_learned_potentials": {"cell_angstrom": [10.5, 10.5, 28.0], "elements": "Si O Si Si Si O O Si O O Si O O O O O Si O Si O O O O Si O Si Si O O O O Si O O O Si Si Si O O O Si Si Si Si O Si O O O O O O Si O O Si O O O O O O O O O Si O O Si O O Hf Hf O O O O Hf O Hf O O O O O O O Hf O O O O Hf Hf O O O Hf Hf O O Hf Hf O O O Hf O O O O O O O Hf Hf O Hf O O O O O O O O Hf O Hf O Hf Hf O O Hf O Hf O Hf O Hf Hf O Li Ca O Ca Li Li O Li O Li Li O O", "tags": "0001010000011000011101010110001101000011101101101010110000110100111010112122212111221112112122221221222122112211222122111122111212112112212211111111111111111", "positions_angstrom": [[4.517, 4.554, 6.309], [3.075, 4.313, 7.002], [4.161, 9.939, 6.326], [4.194, 0.918, 11.994], [8.043, 7.101, 6.391], [1.68, 8.419, 12.296], [4.951, 3.144, 5.652], [3.866, 0.668, 8.807], [1.1, 3.578, 8.669], [8.564, 9.489, 8.757], [5.426, 1.963, 6.669], [8.332, 0.565, 10.97], [1.759, 10.243, 16.755], [9.339, 2.092, 8.397], [1.422, 2.11, 6.561], [8.844, 5.83, 5.795], [1.598, 0.598, 7.142], [5.474, 1.467, 12.818], [1.524, 1.508, 12.94], [7.723, 8.375, 10.862], [9.036, 8.365, 6.453], [4.053, 7.512, 11.419], [6.899, 2.22, 7.235], [7.871, 7.117, 11.872], [2.257, 0.732, 8.62], [5.054, 6.231, 11.323], [8.664, 9.649, 10.381], [7.51, 6.721, 7.889], [4.508, 1.939, 8.023], [8.569, 0.456, 6.5], [9.871, 9.656, 13.169], [0.482, 9.449, 12.011], [5.689, 4.797, 7.416], [10.376, 3.86, 15.31], [2.621, 10.382, 6.106], [6.006, 6.187, 8.188], [9.541, 4.578, 6.51], [8.461, 1.982, 7.016], [3.785, 9.936, 12.443], [5.689, 6.132, 9.773], [10.188, 9.062, 10.65], [9.264, 9.726, 7.29], [0.27, 4.085, 13.786], [9.273, 8.493, 14.178], [1.624, 3.633, 7.116], [7.397, 3.592, 11.866], [2.424, 0.798, 15.75], [5.227, 0.574, 5.854], [4.508, 4.915, 11.999], [0.638, 4.596, 6.251], [9.483, 4.708, 12.99], [5.017, 7.252, 7.467], [1.002, 0.485, 11.785], [3.32, 8.385, 12.604], [9.304, 4.631, 8.144], [4.519, 5.859, 5.318], [5.155, 7.275, 5.84], [0.322, 10.137, 7.335], [8.515, 5.904, 10.921], [1.51, 0.906, 14.418], [6.736, 7.377, 5.457], [0.025, 8.162, 15.124], [4.384, 8.617, 5.419], [4.37, 9.854, 7.965], [4.324, 0.832, 10.354], [9.72, 3.556, 10.588], [8.721, 4.401, 11.618], [8.979, 3.137, 5.994], [3.546, 7.848, 14.078], [10.008, 3.449, 9.029], [2.99, 1.986, 12.433], [9.197, 10.313, 16.842], [3.685, 2.837, 21.162], [2.015, 6.362, 18.528], [8.928, 1.426, 20.677], [3.687, 1.465, 22.636], [1.938, 3.955, 20.86], [3.806, 0.063, 18.614], [0.186, 2.84, 21.157], [0.306, 10.444, 18.796], [5.486, 1.058, 18.662], [2.351, 2.11, 16.751], [5.434, 1.426, 20.676], [3.683, 6.724, 22.607], [0.169, 7.825, 19.012], [1.935, 4.729, 16.967], [5.595, 8.098, 16.878], [1.94, 9.212, 20.848], [5.284, 6.796, 18.404], [0.218, 5.321, 18.754], [7.186, 4.285, 22.681], [8.97, 2.379, 17.074], [3.682, 4.282, 22.682], [0.189, 8.095, 21.128], [5.434, 5.433, 22.246], [8.934, 3.952, 20.865], [7.137, 2.595, 18.994], [3.692, 9.521, 22.666], [8.938, 0.17, 22.254], [0.23, 8.91, 17.216], [5.434, 3.953, 20.87], [0.188, 4.285, 22.675], [7.188, 8.091, 21.132], [3.792, 3.806, 17.178], [0.185, 6.725, 22.6], [5.431, 6.68, 20.654], [3.608, 2.648, 18.988], [9.017, 6.544, 18.598], [5.443, 9.209, 20.851], [1.938, 6.684, 20.65], [6.609, 0.358, 15.872], [4.298, 3.483, 15.022], [7.183, 1.467, 22.638], [0.19, 9.522, 22.666], [0.188, 1.466, 22.627], [9.072, 1.011, 18.535], [3.69, 8.092, 21.13], [7.183, 6.725, 22.609], [7.173, 3.549, 17.119], [3.646, 7.771, 19.057], [8.87, 7.308, 13.093], [7.184, 10.432, 18.53], [8.93, 6.681, 20.651], [7.192, 9.522, 22.672], [3.765, 5.344, 18.538], [1.765, 7.525, 16.976], [8.915, 7.815, 17.121], [1.937, 5.433, 22.239], [5.768, 5.004, 17.224], [7.183, 2.839, 21.163], [0.296, 2.521, 18.902], [5.452, 1.712, 15.0], [8.935, 5.433, 22.241], [3.903, 0.389, 15.304], [7.16, 7.437, 19.025], [5.441, 0.171, 22.255], [1.942, 1.428, 20.675], [0.029, 3.867, 17.332], [8.938, 9.21, 20.849], [1.941, 0.171, 22.252], [7.05, 3.038, 15.142], [2.079, 1.034, 18.601], [7.325, 9.167, 16.759], [8.645, 4.913, 17.439], [4.299, 8.838, 15.581], [6.089, 4.472, 13.597], [7.891, 8.884, 14.835], [1.779, 6.704, 14.909], [9.742, 1.646, 11.539], [8.453, 1.176, 15.637], [6.4, 6.589, 12.296], [6.989, 1.774, 11.616], [1.614, 4.899, 13.586], [8.746, 6.899, 9.34], [3.228, 4.079, 13.149], [0.386, 2.641, 12.93], [5.342, 2.312, 17.078]]}, "structure_after_r2SCAN": {"cell_angstrom": [10.5, 10.5, 28.0], "elements": "Si O Si Si Si O O Si O O Si O O O O O Si O Si O O O O Si O Si Si O O O O Si O O O Si Si Si O O O Si Si Si Si O Si O O O O O O Si O O Si O O O O O O O O O Si O O Si O O Hf Hf O O O O Hf O Hf O O O O O O O Hf O O O O Hf Hf O O O Hf Hf O O Hf Hf O O O Hf O O O O O O O Hf Hf O Hf O O O O O O O O Hf O Hf O Hf Hf O O Hf O Hf O Hf O Hf Hf O Li Ca O Ca Li Li O Li O Li Li O O", "tags": "0001010000011000011101010110001101000011101101101010110000110100111010112122212111221112112122221221222122112211222122111122111212112112212211111111111111111", "positions_angstrom": [[4.517, 4.554, 6.309], [3.075, 4.313, 7.002], [4.161, 9.939, 6.326], [4.323, 0.711, 11.952], [8.043, 7.101, 6.391], [1.819, 8.191, 12.132], [4.951, 3.144, 5.652], [3.866, 0.668, 8.807], [1.1, 3.578, 8.669], [8.564, 9.489, 8.757], [5.426, 1.963, 6.669], [8.482, 0.392, 11.033], [1.956, 9.873, 16.562], [9.339, 2.092, 8.397], [1.422, 2.11, 6.561], [8.844, 5.83, 5.795], [1.598, 0.598, 7.142], [5.643, 1.177, 12.734], [1.665, 1.277, 12.829], [7.859, 8.184, 10.787], [9.036, 8.365, 6.453], [4.192, 7.327, 11.383], [6.899, 2.22, 7.235], [8.019, 6.942, 11.818], [2.257, 0.732, 8.62], [5.213, 6.071, 11.355], [8.77, 9.498, 10.373], [7.51, 6.721, 7.889], [4.508, 1.939, 8.023], [8.569, 0.456, 6.5], [10.077, 9.43, 13.102], [0.633, 9.24, 11.894], [5.689, 4.797, 7.416], [10.623, 3.564, 15.192], [2.621, 10.382, 6.106], [6.006, 6.187, 8.188], [9.541, 4.578, 6.51], [8.461, 1.982, 7.016], [3.88, 9.733, 12.353], [5.778, 6.033, 9.77], [10.3, 8.895, 10.538], [9.264, 9.726, 7.29], [0.443, 3.826, 13.665], [9.526, 8.195, 14.057], [1.624, 3.633, 7.116], [7.462, 3.434, 11.928], [2.596, 0.473, 15.598], [5.227, 0.574, 5.854], [4.712, 4.746, 12.039], [0.638, 4.596, 6.251], [9.63, 4.503, 12.968], [5.017, 7.252, 7.467], [1.175, 0.266, 11.65], [3.427, 8.185, 12.547], [9.304, 4.631, 8.144], [4.519, 5.859, 5.318], [5.155, 7.275, 5.84], [0.322, 10.137, 7.335], [8.567, 5.685, 10.872], [1.659, 0.639, 14.286], [6.736, 7.377, 5.457], [0.271, 7.812, 14.978], [4.384, 8.617, 5.419], [4.37, 9.854, 7.965], [4.404, 0.729, 10.313], [9.764, 3.411, 10.586], [8.782, 4.226, 11.646], [8.979, 3.137, 5.994], [3.64, 7.636, 14.014], [10.008, 3.449, 9.029], [3.137, 1.793, 12.38], [9.423, 9.921, 16.679], [3.938, 2.343, 21.018], [2.267, 5.95, 18.386], [9.181, 0.932, 20.532], [3.94, 0.971, 22.492], [2.191, 3.461, 20.716], [4.036, -0.374, 18.387], [0.439, 2.346, 21.013], [0.534, 10.007, 18.652], [5.698, 0.634, 18.514], [2.529, 1.757, 16.628], [5.687, 0.932, 20.532], [3.936, 6.23, 22.463], [0.418, 7.381, 18.865], [2.19, 4.373, 16.824], [5.831, 7.677, 16.724], [2.193, 8.717, 20.704], [5.542, 6.363, 18.263], [0.47, 4.891, 18.61], [7.439, 3.791, 22.536], [9.219, 1.98, 16.909], [3.935, 3.788, 22.538], [0.442, 7.601, 20.984], [5.687, 4.939, 22.102], [9.187, 3.458, 20.721], [7.404, 2.14, 18.845], [3.944, 9.027, 22.522], [9.192, -0.324, 22.11], [0.462, 8.511, 17.092], [5.686, 3.459, 20.726], [0.441, 3.791, 22.531], [7.441, 7.597, 20.988], [4.026, 3.409, 17.058], [0.438, 6.231, 22.456], [5.684, 6.186, 20.51], [3.864, 2.181, 18.845], [9.266, 6.127, 18.452], [5.696, 8.715, 20.707], [2.191, 6.19, 20.506], [6.832, -0.038, 15.696], [4.514, 3.176, 14.926], [7.436, 0.973, 22.493], [0.443, 9.028, 22.522], [0.441, 0.972, 22.483], [9.299, 0.598, 18.377], [3.943, 7.598, 20.986], [7.436, 6.231, 22.464], [7.43, 3.139, 17.003], [3.901, 7.329, 18.902], [9.173, 7.082, 12.89], [7.401, 10.011, 18.355], [9.183, 6.187, 20.507], [7.445, 9.028, 22.527], [4.021, 4.908, 18.42], [2.014, 7.159, 16.855], [9.156, 7.42, 16.982], [2.19, 4.939, 22.095], [6.023, 4.61, 17.06], [7.436, 2.344, 21.019], [0.537, 2.076, 18.756], [5.691, 1.361, 14.895], [9.188, 4.938, 22.097], [4.081, 0.106, 15.143], [7.411, 6.993, 18.874], [5.694, -0.324, 22.111], [2.194, 0.934, 20.53], [0.289, 3.458, 17.206], [9.191, 8.716, 20.705], [2.194, -0.323, 22.108], [7.273, 2.688, 15.016], [2.306, 0.597, 18.458], [7.552, 8.757, 16.615], [8.89, 4.502, 17.305], [4.424, 8.537, 15.592], [6.232, 4.323, 13.754], [8.106, 8.465, 14.69], [1.996, 6.315, 14.837], [9.925, 1.488, 11.419], [8.7, 0.785, 15.482], [6.553, 6.48, 12.309], [7.163, 1.597, 11.684], [1.796, 4.605, 13.403], [8.799, 6.701, 9.332], [3.44, 3.782, 13.074], [0.512, 2.393, 12.791], [5.584, 1.92, 16.942]]}, "run_times": ["melt and quench of 2 cells with the learned potential PET-MAD, 64 runs (157 atoms): 1,968 to 5,883 s each on 4 vCPUs (AMD EPYC, Intel Xeon).", "r²SCAN relaxation, 127 runs (157 atoms): 94 to 970 s each on 16 vCPUs (AMD EPYC, Intel Xeon).", "HSE06 single point, 4 runs (157 atoms): 369 to 795 s each on 16 vCPUs (AMD EPYC, Intel Xeon)."]}